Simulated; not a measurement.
{"formula": "Cu2ZnSnSeS3", "space_group": "P1", "property": "quasiparticle band gap", "method": {"name": "G₀W₀ from r²SCAN with the DFT code's correction for the incomplete basis, without phonons or spin–orbit coupling, but for the values that name the coupling", "program": "The DFT code, with the basis correction from", "known_error": "In our tests on 40 compounds of Cu, G₀W₀ from r²SCAN with the basis correction and the self-energy's diagonal alone missed 26 measured band gaps by 0.3 eV on average (by 14% in the median) and by 0.8 at worst, and was too wide in 6 and too narrow in 20. It lay from 0.19 eV below to 0.78 eV above the 14 measured optical gaps, which excitons can lower, and differed from them by 7% in the median. Spin–orbit coupling was included in those tests."}, "notes": ["For the gap with spin–orbit coupling, each band edge is moved as the coupling moves it in r²SCAN."], "values": {"band_gap_eV": 1.02, "gap_type": "direct", "valence_top_at": "Γ", "conduction_bottom_at": "Γ", "least_direct_gap_eV": 1.02, "numerical_error_eV": 0.25, "quasiparticle_weight_at_valence_top": 0.68, "quasiparticle_weight_at_conduction_bottom": 0.74, "gap_between_the_same_states_in_r²SCAN_eV": 0.37, "gap_between_the_same_states_with_bare_exchange_eV": 8.3, "band_gap_with_spin_orbit_eV": 1.02, "least_direct_gap_with_spin_orbit_eV": 1.02}, "structure": {"cell": {"a": 5.484, "b": 5.479, "c": 6.722, "alpha": 114.16, "beta": 114.22, "gamma": 89.84}, "sites": [["Cu", "1a", 0, 0, 0], ["Cu", "1a", 0.2061, 0.736, 0.4715], ["Zn", "1a", 0.4732, 0.5179, 0.9916], ["Sn", "1a", 0.7311, 0.2601, 0.4845], ["Se", "1a", 0.5979, 0.1151, 0.7468], ["S", "1a", 0.1143, 0.6496, 0.7428], ["S", "1a", 0.3364, 0.3847, 0.2277], ["S", "1a", 0.8604, 0.8702, 0.2272]], "relaxed_in": "r²SCAN", "starting_structure": "a calculated one from the Materials Project"}, "ground_state": {"method": "r²SCAN", "program": "dft", "energy_above_hull_meV_per_atom": 13, "band_gap_eV": 0.37, "band_gap_with_spin_orbit_eV": 0.37, "magnetic_order": "none"}, "notes_on_the_results": {"notes": ["On 192 k-points, with the screening and the empty bands cut off at 100 eV, G₀W₀'s gap is an unconverged 0.64 eV between the final edge states. Extrapolating the mesh, from 72 and 192 points, changes that by +0.04 eV. The DFT code's own correction for the incomplete basis, taken from two further runs on 72 k-points, one without it and one with it and with the program's own choice of bands and screening cutoff, changes it by +0.34 eV. The numerical error is about ±0.25 eV, mostly from the basis. The basis's share of that error isn't measured for this crystal, but is taken as 40% of the correction, and at least 0.25 eV.", "The compact d levels of Cu and Zn converge very slowly with the basis in GW, so where they form a band edge, the gap rests on the DFT code's correction for that basis, and may be off by a few tenths of an eV. Its accuracy isn't established for Zn, where the error may be larger.", "Spin–orbit coupling changes r²SCAN's gap by under 0.02 eV.", "As is usual, this G₀W₀ takes only the self-energy's diagonal, and linearises the quasiparticle equation. The weights Z are from the runs without the basis correction.", "The DFT code gives the quasiparticle levels and their correction for the basis, and our own scripts extrapolate them in k-points and interpolate them onto a denser mesh of k-points."]}, "run_times": {"this_property": ["G₀W₀@r²SCAN quasiparticle energies with their ground state, 2 runs (8 atoms, 423 bands, 100 eV screening cutoff): 24 s (36 k-points) and 55 s (72 k-points) on 16 vCPUs (AMD EPYC).", "G₀W₀@r²SCAN quasiparticle energies with their ground state (8 atoms, 192 k-points, 423 bands, 100 eV screening cutoff): 2.9 min on 60 vCPUs (Intel Xeon).", "r²SCAN single point with band energies (8 atoms, 150 k-points, bands at 48 k-points): 32 s on 4 vCPUs (AMD EPYC).", "r²SCAN single point with band energies (8 atoms, 150 k-points, bands at 87 k-points): 14 s on 16 vCPUs (AMD EPYC).", "G₀W₀@r²SCAN quasiparticle energies without the basis correction, with their ground state (8 atoms, 72 k-points, 423 bands, 100 eV screening cutoff): 3.1 min on 4 vCPUs (Intel Xeon).", "G₀W₀@r²SCAN quasiparticle energies with the basis correction, with their ground state (8 atoms, 72 k-points, 270 bands, 100 eV screening cutoff): 3.0 min on 4 vCPUs (Intel Xeon).", "r²SCAN+SOC single point with band energies (8 atoms, 100 k-points, with a search for the band edges over many further k-points): 22 s on 16 vCPUs (AMD EPYC).", "Together these used 3.8 vCPU-hours."]}}